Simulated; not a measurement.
{"formula": "SiSe2", "space_group": "Ibam", "property": "point defect", "of": {"defect": "B on Si's site"}, "method": {"name": "DD-RSH-CAM supercell at one k-point, with the atoms relaxed from where r²SCAN+rVV10 left them after a search in PBEsol, and corrected for its size, with r²SCAN+rVV10's changes of energy in a larger supercell of 96 atoms", "program": "VASP 6.6.1, with our DFT code for the band gap and the permittivities, and pydefect 0.10.1 for the correction", "known_error": "Four deep acceptors' levels were 0.4 to 1.2 eV deeper than measured; those tests had no larger supercell and no relaxation in the hybrid."}, "notes": ["Charges from +1 to −1 were calculated, in a supercell of 48 atoms whose images lie 11.7 Å apart. There, at one mean-value k-point, away from Γ, VASP relaxed nine defect structures with PBEsol, and then, with r²SCAN+rVV10, the best at each charge that the defect held. A relaxation stops, often at its first step in the second functional, once it is predicted to gain under 4 meV more in the first or 8 meV in the second, and that gain is counted. One that runs out of steps may have up to 50 meV left. The size correction (after Kumagai and Oba) uses a static permittivity of 4.3 to 9.2 by axis.", "Only the nearest neighbours are listed, so longer bonds may be left out.", "The remaining notes are on the crystal's structure and ground state.", "A real form can lie above another if it is made at high pressure or temperature. DFT can also misrank two forms, as r²SCAN puts rutile above anatase, and hcp Co above bcc.", "The gap in r²SCAN+rVV10 is typically 20 to 30% too narrow, by our tests."], "caution": "The crystal's structure or ground state is in some doubt; see the notes after the results.", "structure": {"cell": {"a": 5.999, "b": 9.57, "c": 5.849}, "sites": [["Si", "4a", 0, 0, 0.25], ["Se", "8j", 0.2146, 0.1244, 0]], "relaxed_in": "r²SCAN+rVV10", "starting_structure": "a measured one from the Crystallography Open Database"}, "values": {"host_band_gap_eV": 3.47, "stable_charges": [0, -1], "transition_levels": [{"charges": "0/-1", "above_valence_band_eV": 1.16, "below_conduction_band_eV": 2.31}], "capture_of_a_carrier": {"charge_before": 0, "captures": "electron", "zero_phonon_line_eV": 2.31, "relaxation_energy_eV": 0.14, "mean_phonon_energy_meV": null, "huang_rhys_factor": null, "classical_barrier_to_nonradiative_capture_eV": null, "emission_peak_if_radiative_eV": 2.18, "emission_width_at_300_K_eV": 0.2}}, "ground_state": {"method": "r²SCAN+rVV10", "program": "our DFT code", "energy_above_hull_meV_per_atom": 15, "magnetic_order": "none"}, "notes_on_the_results": {"notes": ["VASP then relaxed the perfect cell and three of the defect's structures in DD-RSH-CAM, on the same lattice but without dispersion forces. The perfect cell's atoms moved by up to 0.04 Å, which gained 0.33 eV, and the defect's structures were given the same moves beforehand. The valence-band top is the perfect cell's highest level, moved by r²SCAN's step from its k-point to the true top. The gap of 3.47 eV is DD-RSH-CAM's by our DFT code on r²SCAN's structure, plus the 0.18 eV by which relaxing widened it at the cell's k-point. DD-RSH-CAM's share of exact exchange falls from 100% at short range to 21% at long range, which is the inverse of the crystal's electronic permittivity, and is half way between at 0.4 Å.", "With r²SCAN+rVV10, VASP also relaxed the states that are stable or nearly so in a larger supercell, of 96 atoms whose images lie 15.1 Å apart, and corrected them likewise. That changed their energies by −0.01 eV at 0 and −0.06 eV at −1. DD-RSH-CAM wasn't run in that cell, and its energies at those charges are given the same changes.", "As the Fermi level rises through the gap, the defect's charge goes from 0 to −1. (0/−1) lies 1.16 eV above the valence-band top and 2.31 eV below the conduction-band bottom. No positive state was found to be stable in the gap (though the crossing (+1/0) lies only 0.06 eV inside the valence band).", "Counting from the valence-band top, the study from r²SCAN+rVV10's energies, in HSE06's gap of 2.6 eV, has (0/−1) at 0.90 eV. That puts (0/−1) 1.72 eV below HSE06's conduction-band bottom.", "At a charge of −1, it has 4 Se at 2.07 Å, where Si had 4 Se at 2.26 Å. At a charge of 0, with one unpaired electron and 83% of the atoms' spin on four Se, it has 4 Se at 2.04 Å, where Si had 4 Se at 2.26 Å.", "The defect's own relaxation in DD-RSH-CAM gained 0.01 eV at +1, 0.01 eV at 0 and 0.01 eV at −1.", "At a charge of 0 the defect can capture an electron from the conduction-band bottom, which frees 2.31 eV. The atoms then move, by 1.3 amu^½ Å in mass-weighted distance, and give 0.14 eV to phonons, so the emission peaks at 2.18 eV. Of that relaxation, 0.06 eV is the correction for the cell's size, mostly for the ions' polarisation beyond it. The motion and its forces are only those within the cell. They relax too little within the cell for the phonons' energy to be told from noise, but by a classical estimate the band is 0.20 eV wide at half its height at 300 K. As it came, that energy is 48 meV, for a Huang–Rhys factor of 2.8, which is only for information. The two states' parabolas cross 8.7 eV up, which is the classical barrier to capture without light. Any error in DD-RSH-CAM's gap passes into these energies. With so little relaxation the barrier can't be told from noise either. This hybrid's light wasn't checked against measurement.", "The remaining notes are on the crystal's structure and ground state.", "The crystal lies 15 meV per atom above another structure of this formula, one built by analogy with a form of SiS₂, in space group P2_1/c, whose strongest bonds, judged by their lengths, form layers."]}, "run_times": {"this_property": ["Our DFT code, r²SCAN DFPT permittivity and Born charges with their ground state (6 atoms, 5×5×5 k-mesh, further k-points of its own for the field's response): 10 s on 16 vCPUs (AMD EPYC).", "Our DFT code, RPA@r²SCAN dielectric matrix at one q-point with its ground state (6 atoms, 4 k-points, 700 empty bands, 150 eV screening cutoff): 10 s on 16 vCPUs (Intel Xeon).", "Our DFT code, DD-RSH-CAM single point (6 atoms, 4×4×4 k-mesh): 27 s on 16 vCPUs (AMD EPYC).", "Our DFT code, DD-RSH-CAM's screened stand-in single point with band energies (6 atoms, 4×4×4 k-mesh, bands at 2 k-points): 27 s on 16 vCPUs (Intel Xeon).", "Our DFT code, r²SCAN single point, 2 runs (6 atoms): 4 s (72 k-points) and 8 s (245 k-points) on 4 vCPUs (Intel Xeon 6975P-C).", "Our DFT code, r²SCAN single point with band energies, 3 runs (6 atoms): from 4 s (5×5×5 k-mesh, bands at 4 k-points) to 15 s (72 k-points, bands at 78 k-points) on 4 vCPUs, summing to 25 s.", "Our DFT code, HSE06 single point with band energies (6 atoms, 4×4×4 k-mesh, bands at 2 k-points): 30 s on 16 vCPUs (Intel Xeon).", "Our DFT code, r²SCAN DFPT Γ-point phonons, permittivity and Born charges with their ground state (6 atoms, 5×5×5 k-mesh, further k-points of its own for the field's response): 60 s on 4 vCPUs (Intel Xeon Platinum 8488C).", "pydefect, finite-size charge corrections, 19 runs: 2 to 3 s each on 4 vCPUs, summing to 40 s.", "Its runs, timed or not, include those on the perfect crystal, and the semilocal search for the defect's structures."]}}